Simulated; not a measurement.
{"formula": "Ba3Y2O6", "space_group": "Pbam", "property": "refractive index and optical absorption", "method": {"name": "r²SCAN by independent particles, moved to HSE06's gap, without excitons, local fields, phonons or spin–orbit coupling", "program": "dft", "known_error": "In our tests on 54 crystals with direct gaps over 1.2 eV, it missed the refractive index measured below the gap by 3% on average, while Abbe numbers were about a quarter too high, and absorption near the edge was often only half the measured."}, "notes": ["The onsets share the error of HSE06's gap. In our tests on 150 semiconductors to which it gave 1 to 4 eV, HSE06 missed the measured gap by 0.3 eV on average, and was up to about 1 eV too narrow in ionic ones.", "The remaining notes are on the crystal's structure and ground state.", "The gap in r²SCAN is typically 20 to 30% too narrow, by our tests."], "values": {"refractive_index_at_long_wavelengths": 1.94, "electronic_permittivity": 3.78, "refractive_index_at_589_nm": 1.98, "refractive_index_at_589_nm_by_polarisation": {"along a": 1.99, "along b": 1.97, "along c": 1.99}, "birefringence_at_long_wavelengths": 0.024, "birefringence_at_589_nm": 0.027, "abbe_number": 35, "onset_of_direct_absorption_at_1_per_μm_eV": 4.91, "onset_above_band_gap_eV": 0.91, "onset_of_direct_absorption_at_10_per_μm_eV": 5.29, "direct_absorption_at_589_nm_per_μm": 0, "efficiency_of_an_ideal_solar_cell_0.5_μm_thick_by_direct_absorption_percent": 0.0}, "structure": {"cell": {"a": 12.378, "b": 17.961, "c": 3.543}, "sites": [["Ba", "4g", 0.1087, 0.1537, 0], ["Ba", "4g", 0.1322, 0.5528, 0], ["Ba", "4g", 0.146, 0.7667, 0], ["Y", "4h", 0.1184, 0.361, 0.5], ["Y", "4h", 0.1276, 0.9588, 0.5], ["O", "2a", 0, 0, 0], ["O", "2d", 0, 0.5, 0.5], ["O", "4g", 0.0163, 0.3393, 0], ["O", "4g", 0.2486, 0.4161, 0], ["O", "4h", 0.0528, 0.8483, 0.5], ["O", "4h", 0.1994, 0.2575, 0.5], ["O", "4h", 0.21, 0.0665, 0.5]], "relaxed_in": "r²SCAN", "starting_structure": "a calculated one from the Alexandria database"}, "ground_state": {"method": "r²SCAN", "program": "dft", "energy_above_hull_meV_per_atom": 94, "magnetic_order": "none"}, "notes_on_the_results": {"notes": ["Every transition is moved up by 0.98 eV, which makes the least direct gap 4.24 eV, as in HSE06. The band gap in HSE06 is 4.00 eV, and without phonons nothing is absorbed between the two.", "The transition across r²SCAN's least direct gap, at Γ, is weak: its Kane energy 2|p|²/m is 0.13 eV, as a mean over polarisations (0.14 along a, 0.06 along b and 0.19 along c). That is summed over the 3 transitions within about 0.03 eV of the lowest. The first transition at that point whose mean Kane energy is 1 eV or more lies 0.99 eV higher.", "Direct absorption that is under 1 per μm, but can still matter in a thick piece, begins at the least direct gap of 4.24 eV.", "Some polarisation reaches 1 per μm at 4.88 eV, and at 4.98 eV all of them do, a spread of 0.10 eV. By axis, it is first reached at 4.88 eV along a, 4.98 eV along b and 4.92 eV along c.", "Up to 11 eV, the mean ε₂, smoothed by 0.1 eV, has a peak of 5.4 at 8.4 eV.", "The remaining notes are on the crystal's structure and ground state.", "Another structure of this formula, one from the Materials Project in space group I4/mmm, lies 45 meV per atom below the crystal."]}, "run_times": {"this_property": ["HSE06 single point with band energies (44 atoms, 10 k-points, bands at 6 k-points): 63 s on 32 vCPUs (Intel Xeon).", "r²SCAN single point with independent-particle optics (44 atoms, 24 k-points, 431 bands, k·p interpolation between the k-points): 2.1 min on 16 vCPUs (Intel Xeon).", "r²SCAN single point with independent-particle optics (44 atoms, 24 k-points, 1 k-point for the optics, 175 empty bands): 74 s on 16 vCPUs (Intel Xeon).", "Together these used 87 vCPU-minutes."]}}